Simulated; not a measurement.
{"formula": "Tb2Rh3Sn5", "space_group": "Cmc2_1", "property": "surface energy and work function", "of": {"face": "(0 1 0)", "terminations": ["half a plane of Tb, with Sn at 1.36 Å beneath it as cut", "half a plane of Tb, with Sn at 0.89 Å beneath it as cut"]}, "method": {"name": "r²SCAN on a slab", "program": "our DFT code", "known_error": "In our r²SCAN tests, work functions were 0.2 eV too low on average and up to 0.7 (37 faces of 16 crystals), and five elements' mean surface energies within 21% of measurement; compounds' are untested."}, "notes": ["The surface stress is rough: in our test on one face of a metal, it went from 0.8 to 1.9 N/m with the mesh and the thickness.", "The cut leaves half of one plane on each side, and a face that ends in a whole plane can have very different values.", "The cut breaks 15.7 Tb–Sn (3.16 to 3.67 Å), 6.3 Rh–Sn (2.66 to 2.71 Å), 6.3 Tb–Rh (3.24 to 3.56 Å) and 3.1 Sn–Sn (3.16 Å) bonds per nm², for the two new faces together.", "The slab's two sides differ, so its energy and stress are their means, and any pair of numbers is in the order of the terminations.", "The slab is bare and stoichiometric. A learned potential (PET-OMat) chose its cut and starting positions, from which r²SCAN relaxed it, with its middle held. A reconstruction may have been missed, and no other thickness was tried.", "The values leave out spin–orbit coupling.", "The remaining notes are on the crystal's structure and ground state.", "Tb is calculated as trivalent, with its 4f electrons held in the core, so their moment and levels are left out. Its PAW file is pslibrary's, regenerated with an added f projector that was set by agreement with VASP.", "The ground state's values with spin–orbit coupling are our DFT code's without it, plus the changes that VASP finds in r²SCAN, since our DFT code can't add it with our PAW files that hold 4f electrons in the core."], "structure": {"cell": {"a": 4.414, "b": 26.386, "c": 7.22}, "sites": [["Tb", "4a", 0, 0.0246, 0], ["Tb", "4a", 0, 0.3282, 0.0212], ["Rh", "4a", 0, 0.1064, 0.7457], ["Rh", "4a", 0, 0.2776, 0.529], ["Rh", "4a", 0, 0.4494, 0.7778], ["Sn", "4a", 0, 0.0962, 0.3754], ["Sn", "4a", 0, 0.2053, 0.8145], ["Sn", "4a", 0, 0.2101, 0.2417], ["Sn", "4a", 0, 0.3799, 0.4931], ["Sn", "4a", 0, 0.4525, 0.1615]], "relaxed_in": "r²SCAN", "starting_structure": "a calculated one from the Materials Project", "slab": {"atoms": 40, "thickness_A": 13.2, "surface_cell": {"a": 7.22, "b": 8.83, "gamma": 90.0}}}, "values": {"mean_surface_energy_J_per_m2": 1.07, "work_function_eV": [3.21, 3.81], "mean_tensile_surface_stress_averaged_over_directions_N_per_m": 0.8, "outer_atoms_move_out_from_slab_middle_A": [{"Tb": -0.4}, {"Tb": -0.51}]}, "ground_state": {"method": "r²SCAN", "program": "our DFT code", "energy_above_hull_meV_per_atom": 0, "magnetic_order_without_4f_moments": "none"}, "notes_on_the_results": {"notes": ["Another cut of this face gives 1.04 J/m², as the mean of its two sides.", "Another cut of this face gives 0.96 J/m²."]}, "run_times": {"this_property": ["The learned potential PET-OMat, first guess at the structure, which DFT may not use (20 atoms): 7 s on 4 vCPUs (Intel Xeon).", "The learned potential PET-OMat, screening and relaxations of candidate slabs, 3 runs (at most 112 atoms): from 43 s (1 face) to 3.6 min (14 faces) on 16 vCPUs, summing to 5.9 min.", "Our DFT code, r²SCAN relaxation in a fixed cell, 6 runs (cell with vacuum): from 39 s (20 atoms, 45 k-points, 6 steps) to 15 min (100 atoms, 10 k-points, 11 steps) on 16 vCPUs, summing to 26 min.", "Our DFT code, r²SCAN single point, 10 runs: from 43 s (20 atoms, 104 k-points, cell with vacuum) to 8.2 min (40 atoms, 65 k-points, cell with vacuum) on 16 vCPUs, summing to 39 min.", "Together these used 19 vCPU-hours.", "These runs were for 6 cuts of its faces together."]}}